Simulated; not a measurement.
{"formula": "V2CrGa", "space_group": "P4_2/mmc", "property": "altermagnetism and spin splitting", "method": {"name": "r²SCAN", "program": "dft", "known_error": "Its classing of a given order agreed with a second analysis for all 137 antiferromagnets in our tests, so it is as sure as the calculated order and structure."}, "notes": ["In the calculated order, spins are opposed in all of the V–V pairs at 2.33 Å and in all of the Cr–Cr pairs at 2.42 Å. The real crystal's pattern can be another.", "The remaining notes are on the crystal's structure and ground state.", "r²SCAN puts the magnetic metals Cr, Fe and Co too low in energy beside many of their compounds, so one that has been made can seem unstable, most of all where that element is among its competing phases.", "r²SCAN can give a metal moments that are too large, or that the real one lacks, and can choose the wrong order."], "caution": "The crystal's structure or ground state is in some doubt; see the notes after the results.", "structure": {"cell": {"a": 4.795, "c": 4.835}, "sites": [["V", "4j", 0.2433, 0, 0], ["Cr", "2f", 0.5, 0.5, 0.25], ["Ga", "2c", 0, 0.5, 0]], "relaxed_in": "r²SCAN", "starting_structure": "a calculated one from the Open Quantum Materials Database"}, "values": {"is_altermagnet": false, "largest_spin_moment_within_a_sphere_μB": 2.66}, "ground_state": {"method": "r²SCAN", "program": "dft", "energy_above_hull_meV_per_atom": 42, "magnetic_order": "antiferromagnetic"}, "notes_on_the_results": {"notes": ["It isn't an altermagnet, since an inversion takes one spin's atoms to the other's, which makes the two spins' bands the same at every k-point. None of the orders that were searched is one.", "The remaining notes are on the crystal's structure and ground state.", "In its magnetic order, a distortion strains the crystal by up to 0.4% and shifts atoms by up to 0.06 Å, which is averaged out in the structure that is given."]}}